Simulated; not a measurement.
{"formula": "Ge2SiO6", "space_group": "C2/c", "property": "point defect", "of": {"defect": "Gd on Ge's site"}, "method": {"name": "r²SCAN supercell at one k-point, searched from several starting structures in PBEsol, corrected for its size, and set against HSE06's band edges, with the 4f electrons of Gd held in the core, as many as Gd³⁺ has", "program": "VASP 6.6.1, with our DFT code for the band edges and the permittivity, and pydefect 0.10.1 for the correction", "known_error": "This sort of defect wasn't checked systematically, but donors' levels deeper than 0.1 eV were 0.4 eV from measured ones on average, and anion vacancies' 0.6 eV; any level at which the 4f shell of Gd gains or loses an electron is missing, and so is any charge that needs one; formation energies were 0.5 eV off for Schottky and Frenkel pairs, nearly all in halides, and a like calculation of neutral oxygen vacancies was 0.8 eV off."}, "notes": ["Charges from +3 to −1 were calculated, in a supercell of 72 atoms whose images lie 10.6 Å apart. There, at one mean-value k-point, away from Γ, VASP relaxed 18 defect structures with PBEsol, and then, with r²SCAN, the best at each charge that the defect held. A relaxation stops, often at its first step in the second functional, once it is predicted to gain under 4 meV more in the first or 8 meV in the second, and that gain is counted. One that runs out of steps may have up to 50 meV left. The size correction (after Kumagai and Oba) uses a static permittivity of 4.0 to 5.1 by axis.", "Only the nearest neighbours are listed, so longer bonds may be left out.", "The remaining notes are on the crystal's structure and ground state.", "The crystal's structure is within 0.1 Å of space group Ibam.", "The gap in r²SCAN is typically 20 to 30% too narrow, by our tests."], "caution": "Some of these results are doubtful; see the notes after them.", "values": {"stable_charges": null, "transition_levels": null}, "structure": {"cell": {"a": 10.689, "b": 11.198, "c": 5.162, "beta": 118.77}, "sites": [["Ge", "8f", 0.2495, 0.0839, 0.378], ["Si", "4e", 0, 0.2509, 0.25], ["O", "8f", 0.0983, 0.3329, 0.537], ["O", "8f", 0.0989, 0.169, 0.1604], ["O", "8f", 0.2485, 0.0496, 0.7076]], "relaxed_in": "r²SCAN", "starting_structure": "a calculated one from the Alexandria database"}, "ground_state": {"method": "r²SCAN", "program": "our DFT code", "energy_above_hull_meV_per_atom": 76, "magnetic_order": "none"}, "notes_on_the_results": {"notes": ["The band edges are HSE06's, by our DFT code, 5.9 eV apart. Aligned by the mean electrostatic potential, HSE06's valence-band top lies 0.87 eV below r²SCAN's, and its conduction-band bottom 0.36 eV above r²SCAN's, whose gap is 4.68 eV with the supercell's settings. Unless it is said below, a deep level stays put while those edges move, so its depth changes by that edge's shift.", "The defect's levels aren't settled, since at a charge of +3, +2 and +1 the whole cell rearranged. Started from the same rearrangement, the perfect supercell gains nothing that matters in PBEsol, so the rearrangement is the defect's own, and reaches too far for this cell.", "The study goes on without counting those runs of the defect, so none of the numbers below is settled. That leaves no calculated state at a charge of +3 and +2, though one there may be stable. It may lie far lower, so any formation energy below may be far too high, and any charge beyond those that were calculated is a guess. As the Fermi level rises through the gap, the defect's charge goes from 0 to −1. (0/−1) lies 2.63 eV above the valence-band top and 3.27 eV below the conduction-band bottom: its hole traps itself on a single O (one with 1 Gd and 1 Ge neighbours). That comes from the closed shell's own orbital, counted from the band edge, which avoids the self-interaction that spreads such a carrier. This level moves with that edge, so HSE06's shift is no part of its depth. A missing state could only deepen the acceptor level.", "At a charge of −1, it has 4 O at 2.12 to 2.16 Å, where Ge had 4 O at 1.74 Å. At a charge of 0 the defect has the trapped hole. 88% of its orbital is on one O. The O's bond to Ge, of 1.70 Å, lengthens by 0.07 Å, and its bond to Gd, of 2.16 Å, lengthens by 0.66 Å. The angle between those two bonds opens from 124° to 142°.", "Formation energy, not settled: 2.55 eV with the Fermi level in mid-gap (2.87 eV at the valence-band top and −0.40 eV at the conduction-band bottom), under the conditions of growth that favour the defect most, with chemical potentials, counted from the elements at 0 K, of −8.22 eV for Gd and −3.25 eV for Ge, in equilibrium with O₂ gas at 1000 K and 1 bar, solid GeO₂ from the Materials Project, solid SiO₂ from the Materials Project and solid Gd₂Si₂O₇ from the Materials Project. Where the energy is below zero, the defect would form until it had moved the Fermi level. These energies put the crystal 76 meV per atom above its competing phases of other formulas, so it is taken as level with them, which narrows the chemical potentials' range or fixes them.", "At a charge of 0 the defect can capture an electron from the conduction-band bottom, which frees 3.27 eV. Its luminescence isn't settled, since its levels aren't, so these numbers are only for information. The atoms then move, by 15.6 amu^½ Å in mass-weighted distance, and give 2.18 eV to phonons, so the emission peaks at 1.09 eV. Of that relaxation, 0.38 eV is the correction for the cell's size, mostly for the ions' polarisation beyond it. The motion and its forces are only those within the cell. By the forces that set off that motion, the phonons' mean energy is 48 meV, and so the Huang–Rhys factor is 45. That makes the band 0.76 eV wide at half its height in the cold, and 0.89 eV at 300 K. The two states' parabolas cross 0.14 eV up, which is the classical barrier to capture without light. Any error in HSE06's gap passes into these energies.", "At a charge of +3, +2 and +1 at least one starting structure didn't settle, or rearranged the whole cell, and is left out. The 4f electrons of Gd are held in the core, so any band edge, level or trapping that they would bring is left out.", "These further numbers aren't settled. States at a charge of +3, +2 and +1 aren't counted, since the whole cell rearranged. If they are counted, then by r²SCAN's own states, at +3, +2, +1, 0 and −1, without the trapped one, (+3/+1) lies 0.88 eV above the valence-band top, (+1/0) lies 1.10 eV above the valence-band top and the uncounted state at a charge of +2 misses being stable by 0.76 eV."]}, "run_times": {"this_property": ["Our DFT code, r²SCAN single point, 2 runs (18 atoms): 11 s (45 k-points) and 33 s (144 k-points) on 4 vCPUs (Intel Xeon).", "Our DFT code, HSE06 single point with band energies (18 atoms, 18 k-points, bands at 1 k-point): 44 s on 16 vCPUs (AMD EPYC).", "Our DFT code, r²SCAN single point with band energies (18 atoms, 81 k-points, bands at 4 k-points): 22 s on 4 vCPUs (Intel Xeon Platinum 8488C).", "Our DFT code, r²SCAN DFPT Γ-point phonons, permittivity and Born charges with their ground state (18 atoms, 45 k-points, further k-points of its own for the field's response): 25 s on 16 vCPUs (AMD EPYC).", "pydefect, finite-size charge corrections, 33 runs: 2 to 3 s each on 4 vCPUs, summing to 83 s.", "Its runs, timed or not, include those on the perfect crystal, and any on an element, but not those behind its hull of competing phases."]}}